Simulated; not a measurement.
{"formula": "Sr2Au3Al5", "space_group": "Ibam", "property": "Bader charges", "method": {"name": "r²SCAN, with Bader's analysis of the density", "program": "our DFT code", "known_error": "In our tests on over 100 crystals, our DFT code's and VASP's mean charges of an element differed by 0.01 e in the median, and by about 0.3 e at most, in perchlorates, where our DFT code's match a calculation with all the electrons."}, "notes": ["Sites are numbered by element in the order of the structure's list, and are given only where an element's atoms differ by 0.05 e or more.", "A Bader charge is not an oxidation state: in a salt it's usually smaller, and in an alloy it also counts how the atoms share the space.", "Our own script averages the atoms' charges, and gives any maximum of the density on a bond between two like atoms of a non-metal or metalloid to those atoms.", "Electrons between the atoms, as in an electride, count as an atom's unless the density has a maximum there.", "The values leave out spin–orbit coupling."], "values": {"mean_charges_e": {"Sr": 1.38, "Au": -2.52, "Al": 0.96}, "charges_of_unlike_sites_e": {"Au1": -1.97, "Au2": -2.79, "Al1": 1.56, "Al2": 0.79, "Al3": 0.82}, "mean_basin_volumes_Å3": {"Sr": 18.7, "Au": 35.0, "Al": 14.0}}, "structure": {"cell": {"a": 10.969, "b": 12.367, "c": 6.259}, "sites": [["Sr", "8j", 0.2452, 0.3711, 0], ["Au", "4a", 0, 0, 0.25], ["Au", "8j", 0.1278, 0.6256, 0], ["Al", "4b", 0.5, 0, 0.25], ["Al", "8g", 0, 0.2482, 0.25], ["Al", "8j", 0.1368, 0.1159, 0]], "relaxed_in": "r²SCAN", "starting_structure": "a calculated one from the Alexandria database"}, "ground_state": {"method": "r²SCAN", "program": "our DFT code", "energy_above_hull_meV_per_atom": 4, "magnetic_order": "none"}, "run_times": {"this_property": ["Our DFT code, r²SCAN single point with Bader charges (20 atoms, 256 k-points): 20 s on 16 vCPUs (AMD EPYC)."]}}